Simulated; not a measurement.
{"formula": "Rb5SbO5", "space_group": "C2", "property": "effective masses", "method": {"name": "r²SCAN without spin–orbit coupling or phonons, as the bare bands' conductivity masses, averaged over each edge's carriers at 300 K", "program": "The DFT code and BoltzTraP2 26.3.1", "known_error": "We have no test on bands as narrow as its holes', whose masses depend strongly on the functional, and whose real carriers often hop as small polarons, while in our tests the electrons' masses of 12 semiconductors were 8% off HSE06's."}, "notes": ["A carrier's mass is the harmonic mean over directions.", "The distance to the next band is the least at one k-point, among the states within 0.1 eV of the edge.", "Values are capped at 50 mₑ. A heavier mass is only rough, and the interpolation's noise can make it far too light.", "Coordinates of k are in the reciprocal axes of the conventional cell.", "The remaining notes are on the crystal's structure and ground state.", "The gap in r²SCAN is typically 20 to 30% too narrow, by our tests."], "caution": "The crystal's structure or ground state is in some doubt; see the notes after the results.", "values": {"electron_mass_mₑ": 0.44, "electron_masses_by_direction_mₑ": {"at 4° from c": 0.41, "at 4° from the normal to the bc plane": 0.42, "along b": 0.5}, "electron_density_of_states_mass_mₑ": 0.43, "effective_density_of_conduction_states_at_300_K_per_cm3": 7.1e+18, "conduction_bottom_at": "Γ", "distance_to_the_next_conduction_band_eV": 1.83, "hole_mass_mₑ": 6.4, "hole_masses_by_direction_mₑ": {"along c": 2.1, "normal to the bc plane": "over 50", "along b": "over 50"}, "hole_density_of_states_mass_mₑ": 14, "effective_density_of_valence_states_at_300_K_per_cm3": 1.3e+21, "valence_top_at": "zone-boundary point k = (0, 0, 0.5)", "distance_to_the_next_valence_band_eV": 0.31}, "structure": {"cell": {"a": 11.802, "b": 5.932, "c": 7.21, "beta": 110.4}, "sites": [["Rb", "2a", 0, 0, 0], ["Rb", "4c", 0.161, 0.4294, 0.3258], ["Rb", "4c", 0.194, 0.4113, 0.8076], ["Sb", "2b", 0, 0.9385, 0.5], ["O", "2b", 0, 0.2632, 0.5], ["O", "4c", 0.1253, 0.8862, 0.3772], ["O", "4c", 0.1264, 0.8669, 0.7634]], "relaxed_in": "r²SCAN", "starting_structure": "a calculated one from the Open Quantum Materials Database"}, "ground_state": {"method": "r²SCAN", "program": "dft", "energy_above_hull_meV_per_atom": 56, "magnetic_order": "none"}, "notes_on_the_results": {"notes": ["Holes, whose edge lies at the zone-boundary point k = (0, 0, 0.5): 2.15 mₑ along c, 180 normal to the bc plane and 690 along b, with a harmonic mean of 6.36. Their density-of-states mass, with all bands and valleys, is 14.2 mₑ. At the edge's own wavevector, the next band lies 0.57 eV lower. Among the states within 0.1 eV of the edge, that vertical distance falls to about 0.31 eV.", "The remaining notes are on the crystal's structure and ground state.", "The crystal lies 56 meV per atom above another structure of this formula, one built by analogy with a form of Na₅TaO₅, in space group C2/c."]}, "run_times": {"this_property": ["r²SCAN single point with band energies, 3 runs (11 atoms, 48 k-points): from 10 s (bands at 5 k-points) to 21 s (bands at 72 k-points) on 4 vCPUs, summing to 41 s.", "r²SCAN single point with band energies, 4 runs (11 atoms, 48 k-points): from 9 s (bands at 142 k-points) to 16 s (bands at 303 k-points) on 16 vCPUs (AMD EPYC), summing to 53 s.", "BoltzTraP2, band interpolation and Boltzmann transport (11 atoms, 3 bands, 482 irreducible k-points): 22 s on 4 vCPUs (AMD EPYC).", "Together these used 18 vCPU-minutes."]}}